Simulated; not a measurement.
{"formula": "BaSrBe2Cl8", "space_group": "R-3", "property": "electric field gradients and quadrupole couplings", "method": {"name": "r²SCAN+rVV10", "program": "dft", "known_error": "In our tests on 74 crystals, 83 quadrupole couplings of various elements lay typically 10% from the measured ones, and within 25% four times in five, though small ones can be far off."}, "notes": ["The gradients are for atoms at rest. Vzz is the tensor's principal value of largest size. A coupling is the size of eQVzz/h, for the isotope's tabulated quadrupole moment Q (Stone, IAEA, INDC(NDS)-0833, 2021). A site's number counts its element's sites in the structure's order.", "The remaining notes are on the crystal's structure and ground state.", "The gap of a halide in r²SCAN+rVV10 is typically 25 to 35% too narrow, by our tests."], "structure": {"cell": {"a": 6.164, "c": 26.467}, "sites": [["Ba", "3a", 0, 0, 0], ["Sr", "3b", 0, 0, 0.5], ["Be", "6c", 0, 0, 0.257], ["Cl", "6c", 0, 0, 0.3325], ["Cl", "18f", 0.0041, 0.3807, 0.4347]], "relaxed_in": "r²SCAN+rVV10", "starting_structure": "a calculated one from the Alexandria database"}, "values": {"sites": {"Ba": {"Vzz_1e21_V_per_m2": -4.73, "asymmetry": 0.0, "isotope": "137Ba", "quadrupole_coupling_size_MHz": 27.0, "highest_NQR_line_MHz": 13.5}, "Sr": {"Vzz_1e21_V_per_m2": -1.45, "asymmetry": 0.0, "isotope": "87Sr", "quadrupole_coupling_size_MHz": 10.7, "highest_NQR_line_MHz": 1.78}, "Be": {"Vzz_1e21_V_per_m2": -0.086, "asymmetry": 0.0, "isotope": "9Be", "quadrupole_coupling_size_MHz": 0.11, "highest_NQR_line_MHz": 0.055}, "Cl1": {"Vzz_1e21_V_per_m2": 6.5, "asymmetry": 0.0, "Vzz_axis": "along c (towards a neighbouring Be)", "isotope": "35Cl", "quadrupole_coupling_size_MHz": 12.8, "highest_NQR_line_MHz": 6.42}, "Cl2": {"Vzz_1e21_V_per_m2": 7.59, "asymmetry": 0.75, "Vzz_axis": "towards a neighbouring Be", "isotope": "35Cl", "quadrupole_coupling_size_MHz": 15.0, "highest_NQR_line_MHz": 8.16}}}, "ground_state": {"method": "r²SCAN+rVV10", "program": "dft", "energy_above_hull_meV_per_atom": 23, "magnetic_order": "none"}, "notes_on_the_results": {"notes": ["By Löwdin's projections, Cl1's p orbital along the axis of Vzz holds 1.71 electrons, and the two across it 1.85 each on average; Cl2's p orbital along the axis of Vzz holds 1.70 electrons, and the two across it 1.86 each on average. These counts move charge from anions to cations, so they compare only between sites with like neighbours, and to about 0.03 electron. In our tests an imbalance of under 0.2 electron followed the gradient poorly."]}, "run_times": {"this_property": ["r²SCAN+rVV10 single point with electric field gradients (12 atoms, 196 k-points): 10 s on 16 vCPUs (Intel Xeon).", "r²SCAN+rVV10 single point (12 atoms, 196 k-points): 16 s on 16 vCPUs (Intel Xeon).", "Together these used 6.9 vCPU-minutes."]}}